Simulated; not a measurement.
{"formula": "Ag2HgSiS4", "space_group": "Pmn2_1", "property": "point defect", "of": {"defect": "P on Si's site"}, "method": {"name": "HSE06 supercell at one k-point, with the atoms held where r²SCAN left them after a search in PBEsol, and corrected for its size", "program": "VASP 6.6.1, with our DFT code for the band gap and the permittivities, and pydefect 0.10.1 for the correction"}, "notes": ["Charges from +1 to −1 were calculated, in a supercell of 48 atoms whose images lie 9.7 Å apart. There, at one mean-value k-point, away from Γ, VASP relaxed eleven defect structures with PBEsol, and then, with r²SCAN, the best at each charge that the defect held. A relaxation stops, often at its first step in the second functional, once it is predicted to gain under 4 meV more in the first or 8 meV in the second, and that gain is counted. One that runs out of steps may have up to 50 meV left. The size correction (after Kumagai and Oba) uses a static permittivity of 9.7 to 16.7 by axis.", "VASP then ran HSE06 on four of the defect's structures and on the perfect cell, with the atoms held. Those are the states that were stable in r²SCAN or might become so, and the hybrid hasn't tested any other charge. The valence-band top is the perfect cell's highest level, moved by r²SCAN's step from its k-point to the true top, and the gap of 1.7 eV is HSE06's by our DFT code. These values leave out spin–orbit coupling, which hardly changes the ground state's gap.", "Only the nearest neighbours are listed, so longer bonds may be left out.", "A shallow level's depth isn't the hybrid's own, since the model takes its mass and permittivity from the study in r²SCAN.", "The remaining notes are on the crystal's structure and ground state.", "r²SCAN puts Cu's and Ag's filled d levels too high, so such a compound's gap is typically 0.6 to 1.1 eV too narrow, and can close."], "structure": {"cell": {"a": 7.665, "b": 7.04, "c": 6.636}, "sites": [["Ag", "4b", 0.2412, 0.1707, 0], ["Hg", "2a", 0, 0.3673, 0.4858], ["Si", "2a", 0, 0.6756, 0.9825], ["S", "2a", 0, 0.3913, 0.8726], ["S", "2a", 0, 0.6852, 0.3037], ["S", "4b", 0.2252, 0.827, 0.8778]], "relaxed_in": "r²SCAN", "starting_structure": "a guess, made by putting other elements into another crystal's structure, and relaxing or resizing it with learned potentials"}, "values": {"host_band_gap_eV": 1.65, "stable_charges": [1, 0], "transition_levels": [{"charges": "+1/0", "above_valence_band_eV": 1.64, "below_conduction_band_eV": 0.02, "kind": "shallow donor"}]}, "ground_state": {"method": "r²SCAN", "program": "our DFT code", "energy_above_hull_meV_per_atom": 0, "magnetic_order": "none"}, "notes_on_the_results": {"notes": ["As the Fermi level rises through the gap, the defect's charge goes from +1 to 0. (+1/0) is shallow: no deeper state of its electron was found, and a hydrogen-like model with a calculated band mass of 0.22 free-electron masses binds it by roughly 0.018 eV. No negative state was found to be stable in the gap (though the crossing (+1/−1) lies only 0.18 eV inside the conduction band).", "Counting from the valence-band top, the study from r²SCAN's energies, in the same gap, has (+1/0) shallow, about 0.018 eV from the conduction-band bottom by a hydrogen-like model.", "At a charge of +1, it has 4 S at 2.05 to 2.09 Å, where Si had 4 S at 2.14 Å."], "on_the_method": {"known_error": "Twenty donors' levels were 0.13 eV from measured ones on average, but the eight deeper than 0.1 eV were 0.3 off and the worst 1.2."}}, "run_times": {"this_property": ["Our DFT code, r²SCAN single point (16 atoms, 36 k-points): 14 s on 4 vCPUs (AMD EPYC).", "Our DFT code, HSE06 single point (16 atoms, 54 k-points): 2.8 min on 16 vCPUs (AMD EPYC).", "Our DFT code, r²SCAN single point with band energies (16 atoms, 54 k-points, bands at 4 k-points): 20 s on 4 vCPUs (AMD EPYC).", "Our DFT code, r²SCAN DFPT Γ-point phonons, permittivity and Born charges with their ground state (16 atoms, 72 k-points, 294-point k-mesh for the density and further k-points of its own for the field's response): 4.0 min on 16 vCPUs (AMD EPYC).", "Our DFT code, r²SCAN DFPT Γ-point phonons with their ground state (16 atoms, 250 k-points): 3.8 min on 16 vCPUs (AMD EPYC).", "pydefect, finite-size charge corrections, 15 runs: 2 to 3 s each on 4 vCPUs, summing to 34 s.", "Its runs, timed or not, include those on the perfect crystal, and the semilocal search for the defect's structures."]}}